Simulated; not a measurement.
{"formula": "W2RuIr", "space_group": "Pmma", "property": "relaxed structure and formation energy", "method": {"name": "r²SCAN", "program": "dft", "known_error": "On alloys and other crystals with few anions or none in our tests, it missed measured formation enthalpies by 0.05 eV per atom and volumes by 1.5% on average. Its competing phases and elements may have used any of our builds. Put on one zero, their energies agreed within 0.13 meV per atom in nine of ten, but about one magnetic run in fifty ended in another state."}, "notes": ["A learned potential took the relaxation's first steps, and DFT finished it. No distortion of lower symmetry was looked for, except any that an order of spins or orbitals brings, so the crystal may be unstable against one.", "The values with spin–orbit coupling rest on a further run, with no atom moved. All the others leave it out.", "The hull is built from a list of measured and predicted phases of these elements, in the same method. Most of those were relaxed by a learned potential and then loosely by DFT, which in a few left the potential's cell as it was.", "In our tests the cohesive energies of 22 transition metals missed by 0.4 eV per atom on average, and a compound carries its elements' errors in proportion.", "The states at the Fermi level are averaged over about 0.1 eV.", "A label such as W1 counts that element's sites, in the structure's order.", "The formation energy is relative to bcc W, hcp Ru and fcc Ir.", "Our list of phases has no other structure of this formula, so none was compared."], "values": {"formation_energy_eV_per_atom": -0.113, "energy_above_hull_meV_per_atom": 90, "cohesive_energy_eV_per_atom": 7.45, "band_gap_eV": 0.0, "states_at_fermi_level_per_eV_per_atom": 0.73, "unenhanced_sommerfeld_coefficient_mJ_per_K2_per_mol_of_atoms": 1.71, "density_g_per_cm3": 18.53, "volume_Å3_per_atom": 14.81, "magnetic_order": "none", "formation_energy_with_spin_orbit_eV_per_atom": -0.105, "band_gap_with_spin_orbit_eV": 0.0, "states_at_fermi_level_with_spin_orbit_per_eV_per_atom": 0.72, "dimensions_of_bonding": 3, "is_polar": false, "nearest_neighbours_Å": {"W–Ru": 2.73, "W–Ir": 2.75}, "neighbours": {"W1": "6 Ru at 2.75 Å, 2 Ir at 2.76 Å and 4 W (2 at 2.76 and 2 at 2.77 Å) [cuboctahedron]", "W2": "2 Ru at 2.73 Å, 6 Ir at 2.75 Å and 4 W (2 at 2.77 and 2 at 2.79 Å) [cuboctahedron]", "Ru": "8 W (2 at 2.73 and 6 at 2.75 Å), 2 Ir at 2.77 Å and 2 Ru at 2.79 Å [cuboctahedron]", "Ir": "8 W (6 at 2.75 and 2 at 2.76 Å), 2 Ir at 2.76 Å and 2 Ru at 2.77 Å [cuboctahedron]"}, "lowest_mixture_of_other_formulas": [{"formula": "W2Ru3Ir3", "space_group": "Pm", "share_of_atoms": 0.667, "formation_energy_eV_per_atom": -0.305, "structure_is_from": "OQMD"}, {"formula": "W", "share_of_atoms": 0.333}], "energy_above_that_mixture_meV_per_atom": 90}, "structure": {"cell": {"a": 3.922, "b": 3.852, "c": 7.843}, "sites": [["W", "2e", 0.25, 0, 0.1239], ["W", "2e", 0.25, 0, 0.6265], ["Ru", "2f", 0.25, 0.5, 0.8733], ["Ir", "2f", 0.25, 0.5, 0.3759]], "relaxed_in": "r²SCAN", "before_relaxation": {"source": "a calculated one from the Alexandria database", "space_group": "Pmma", "cell": {"a": 3.945, "b": 3.881, "c": 7.899}, "sites": [["W", "2e", 0.25, 0, 0.1239], ["W", "2e", 0.25, 0, 0.6264], ["Ru", "2f", 0.25, 0.5, 0.8735], ["Ir", "2f", 0.25, 0.5, 0.3759]]}}, "notes_on_the_results": {"notes": ["No lower state came from starting with parallel or opposed spins."]}, "run_times": {"relaxation_and_ground_state": ["The learned potential PET-MAD, first guess at the structure, which DFT may not use (8 atoms): 13 s on 4 vCPUs (AMD EPYC).", "r²SCAN single point, 9 runs (8 atoms): from 6 s (72 k-points, spin-polarised) to 24 s (800 k-points) on 4 vCPUs, summing to 1.9 min.", "r²SCAN single point, 4 runs (16 atoms, spin-polarised, light settings): from 10 s to 23 s (both of those: 160 k-points) on 16 vCPUs, summing to 70 s.", "r²SCAN relaxation, 2 runs (8 atoms): 7 s (800 k-points, 4 steps) and 8 s (320 k-points, 5 steps) on 16 vCPUs.", "r²SCAN single point with band energies (8 atoms, 392 k-points, bands at 330 k-points): 11 s on 16 vCPUs (Intel Xeon).", "r²SCAN single point with density of states (8 atoms, 160 k-points, 1,280-point k-mesh for the density of states): 19 s on 4 vCPUs (Intel Xeon).", "r²SCAN+SOC single point with density of states (8 atoms, 160 k-points, 1,280-point k-mesh for the density of states): 46 s on 16 vCPUs (Intel Xeon).", "Together these used 48 vCPU-minutes."]}}